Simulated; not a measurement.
{"defect": "La in place of Si", "place": "9.6 Å from the electrode's outer plane at interface 1, in the amorphous SiO₂", "stack": "amorphous SiO₂ between TaN(001) electrodes with 4.0 more O per nm²", "series": ["La in place of the oxide's cation, in a stack of amorphous SiO₂ between TaN(001) electrodes with 4.0 more O per nm², by its depth", "Impurities in place of the oxide's cation in the middle of the oxide, in a stack of amorphous SiO₂ between TaN(001) electrodes with 4.0 more O per nm², by the element", "La in place of the oxide's cation in the middle of the oxide, for amorphous SiO₂ between electrodes, by the electrode"], "model": "The clean cell has 281 atoms and an area of 126 Å², with sides of 11.2 and 11.2 Å. It repeats the electrode and the oxide with no vacuum, so it's a shorted capacitor with two interfaces, whose outer planes of metal are 19.9 Å apart. The electrode is 5 atomic planes of stoichiometric rock-salt TaN(001). It has r²SCAN's lattice. The oxide has 5 O atoms beyond its formula for each interface. The learned potential PET-MAD melted the oxide and cooled it over 19 ps to its bulk's density, with springs that kept the electrode whole, the silica fully bonded and the layers from mixing. r²SCAN took the lowest of 3 such stacks, tried 28 local disturbances on it (none of the last round lowered it by over 0.06 eV), and relaxed its atoms and period. It is one model, and a real interface has many structures. A barrier comes from a straight line through the oxide's inner potentials, extended towards the metal, though in a glass they can bend. ", "method": "Plane-wave PAW DFT, with waves that fade out about a cutoff of 510 eV and end at 561, a shifted 2×2×1 k-mesh and 0.2 eV of Gaussian smearing, extrapolated to none. The meta-GGA r²SCAN and the screened hybrid HSE06 each relaxed all the atoms, and the meta-GGA LAK is a single point on r²SCAN's structures. Each functional's last run had a search for lower electronic states, and a free spin unless a note says otherwise. A hybrid gives the oxide the widest gap of these, and is the least suited to the metal. The learned potential PET-MAD relaxed 21 starts at this site. r²SCAN relaxed 3 of the resulting forms, and then the lowest with its ions moved as for a higher and a lower charge. HSE06 began from r²SCAN's lowest, from any near rival of another charge, and with those moves if a level lay near the Fermi level. Before r²SCAN's lowest form was chosen, another learned potential relaxed 64 distortions of the best so far, and r²SCAN relaxed 1 of the new forms that it gave. The lattice is the clean stack's. Every formation energy includes r²SCAN's step to a 4×4×1 mesh, which is −0.01 eV. The oxide's band edges are its bulk's in the same functional, lined up by the potential at its inner atoms. A glass's lie in the tails of its bands. The cell is neutral, so any charge on the defect comes from the electrodes, whose Fermi level sets it. Every value is for this cell's 8.0 × 10¹³ defects per cm², with no correction to a lone defect. Inside the oxide that density favours smaller charges, lowers a positive defect's levels and raises a negative one's. No value has vibrations or temperature.", "known_errors": "Against 10 measured barriers for electrons, in stacks with stoichiometric interfaces, HSE06 was 1.34 eV off on average (42% of their size), mostly too low. That failed our check, as it did no better between like cases than predicting no change. Against 8 measured barriers for electrons, in stacks with oxidised interfaces, HSE06 was 0.80 eV off on average (25% of their size), mostly too low. That failed our check, as it did no better between like cases than predicting no change. A defect's shift of the barrier had the measured sign in 9 of 9 cases in HSE06, as a median over sites, though 7 of those medians were under 0.1 eV. No formation energy or size of a shift was checked. Where this model's barriers differ from a real gate's, a defect inside the oxide can take another charge there, and its energy differs by about its charge times that. In r²SCAN, doubling the cell's area (at one k-point) lowered the formation energies of charged defects inside the oxide by 0.07 to 0.21 eV in HfO₂ (four cases, averaging 3.5% of their mean size) and by 0.4 to 0.5 eV in SiO₂ (three, 23%). It moved two in amorphous Al₂O₃ by −0.1 and +0.7 eV, the second of which had rebuilt the small cell's glass, and two at an interface by up to 0.06 eV. A harder search, from other random starts, agreed within 0.02 eV in 22 of 23 sampled cases, and lowered one O vacancy in a glass by 1.4 eV (23%). Both used only PET-MAD. Further starts from another learned potential lowered 5 of 50 cases by over 0.1 eV, by a median of 0.4 eV (19%) and up to 4.8, and the method says whether this case had those. No search annealed, so a lower form can still be missed, above all in a glass.", "notes": ["By a continuum model that is good to about a factor of two, with a charge of −1 its periodic copies raise the formation energy by roughly 0.3 eV, against a lone defect's between the same electrodes."], "conventions": "A formation energy exchanges atoms with double hcp La and Si. A solid element has its r²SCAN structure and no spin, and a hybrid's energy for a metal is a doubtful zero. Edges and peaks count from the Fermi level, and the near atoms' places from the defect, with z rising through the oxide from interface 1 to 2. The barrier runs from the Fermi level to the oxide's conduction edge, and HSE06's is for its own relaxed stack. The bands' shift fades towards a far electrode because the two are shorted. A peak is one in the density of Kohn–Sham states on the oxide's atoms near the defect, between −5 and +2.8 eV, and isn't a charge transition level. An orbital of both spins that lay wholly on those atoms would count as two states. The defect's charge state counts from the clean site, and is inferred from the count of electrons, the spin and the electrode's gain of Bader electrons, where those agree. Other charge states are given if they were found within 0.7 eV in r²SCAN, or 0.35 in HSE06. The electrode's gain is a tenth to four fifths of the charge, since the oxide's polarisation offsets part of it, and its outer layer can take part.", "the_site_in_the_clean_stack_in_r²SCAN": [{"atom": "Si153", "bonds_angstrom": ["O 1.60", "O 1.61", "O 1.63", "O 1.64"], "bader_charge": 3.35}], "inferred_charge_state": {"HSE06": "−1", "LAK": "−1", "r²SCAN": "−1"}, "electron_barrier_of_the_clean_interface_eV": {"HSE06": 3.38, "LAK": 2.73, "r²SCAN": 3.01}, "agreement_of_the_functionals": {"formation_energy": "the same sign in all, with a spread of 0.59 eV, or 69% of its mean size"}, "relaxed_structure": {"HSE06": {"bonds_angstrom": {"La282": {"O241": 2.15, "O262": 2.2, "O167": 2.52, "O258": 2.56, "O156": 2.77, "O209": 2.78, "O204": 3.01}}, "new_bonds_between_host_atoms_angstrom": {"O156–Si206": 1.74, "Si213–O258": 1.74}, "largest_move_of_a_host_atom_angstrom": {"within 5 Å": 1.26, "beyond": 0.97}, "near_atoms_angstrom": {"La282": [0.0, 0.0, 0.0], "O241": [0.77, -1.58, 1.24], "O262": [-0.02, 2.01, -0.88], "O167": [1.88, -1.06, -1.29], "O258": [2.43, 0.78, -0.1], "O156": [-0.39, 0.4, 2.72], "O209": [-2.35, 0.29, 1.45], "O204": [-0.25, -2.33, -1.9], "O221": [1.52, 1.96, 2.05], "Si144": [1.15, -1.79, -2.53], "Si226": [0.09, 1.91, 2.83], "Si206": [-1.85, -0.54, 2.91], "Si265": [0.65, -2.16, 2.7], "Si255": [2.81, 1.88, 1.04], "Si213": [3.38, -0.07, -1.29], "O177": [-1.04, 2.77, 2.09], "Si155": [-0.28, 3.53, -1.2]}}, "r²SCAN": {"bonds_angstrom": {"La282": {"O241": 2.16, "O262": 2.21, "O167": 2.55, "O258": 2.57, "O209": 2.76, "O156": 2.8, "O204": 3.0}}, "new_bonds_between_host_atoms_angstrom": {"O156–Si206": 1.75, "Si213–O258": 1.74}, "largest_move_of_a_host_atom_angstrom": {"within 5 Å": 1.29, "beyond": 1.05}}}, "other_minima_without_the_electronic_search": {"r²SCAN": [{"eV_higher": 0.33, "bonded_to": "seven O"}]}, "electrons": {"HSE06": {"oxide_edges_nearest_the_defect_in_the_clean_stack_eV": {"valence": -4.13, "conduction": 3.34}, "those_edges_as_the_layer_of_defects_shifts_them_eV": {"valence": -3.1, "conduction": 4.37}, "peaks_that_it_adds_in_that_gap": [{"eV": -2.72, "state": "filled", "states_on_the_near_atoms": 6.2, "mostly_on": ["O262", "O241"]}], "bader_electrons_gained_by_the_electrode": -0.43, "bader_charges": {"La282": 2.27, "O241": -1.53, "O262": -1.56, "O167": -1.63, "O258": -1.64, "O156": -1.66, "O209": -1.66}, "their_changes_from_the_clean_stack": {"O241": 0.13, "O262": 0.1, "O167": 0.03, "O258": 0.04, "O156": 0.03, "O209": 0.01}, "spin_on_the_near_atoms_muB": 0.0, "shift_of_the_oxide's_bands_eV_by_distance_from_that_interface": {"4 Å": 0.13, "6 Å": 0.69, "9 Å": 1.05, "13 Å": 1.02, "16 Å": 0.33}}, "LAK": {"oxide_edges_nearest_the_defect_in_the_clean_stack_eV": {"valence": -3.52, "conduction": 2.7}, "those_edges_as_the_layer_of_defects_shifts_them_eV": {"valence": -2.47, "conduction": 3.74}, "peaks_that_it_adds_in_that_gap": [{"eV": -2.1, "state": "filled", "states_on_the_near_atoms": 6.3, "mostly_on": ["O262", "O241"]}], "bader_electrons_gained_by_the_electrode": -0.41, "bader_charges": {"La282": 2.24, "O241": -1.54, "O262": -1.57, "O167": -1.64, "O258": -1.65, "O209": -1.67, "O156": -1.68}, "their_changes_from_the_clean_stack": {"O241": 0.15, "O262": 0.11, "O167": 0.04, "O258": 0.04, "O209": 0.02, "O156": 0.03}, "spin_on_the_near_atoms_muB": 0.0, "shift_of_the_oxide's_bands_eV_by_distance_from_that_interface": {"4 Å": 0.17, "6 Å": 0.71, "9 Å": 1.07, "13 Å": 1.02, "16 Å": 0.34}}, "r²SCAN": {"oxide_edges_nearest_the_defect_in_the_clean_stack_eV": {"valence": -3.38, "conduction": 2.98}, "those_edges_as_the_layer_of_defects_shifts_them_eV": {"valence": -2.34, "conduction": 4.02}, "peaks_that_it_adds_in_that_gap": [{"eV": -2.02, "state": "filled", "states_on_the_near_atoms": 6.0, "mostly_on": ["O262", "O241"]}], "bader_electrons_gained_by_the_electrode": -0.4, "bader_charges": {"La282": 2.23, "O241": -1.52, "O262": -1.55, "O167": -1.63, "O258": -1.64, "O209": -1.66, "O156": -1.66}, "their_changes_from_the_clean_stack": {"O241": 0.15, "O262": 0.12, "O167": 0.03, "O258": 0.05, "O209": 0.02, "O156": 0.03}, "spin_on_the_near_atoms_muB": 0.0, "shift_of_the_oxide's_bands_eV_by_distance_from_that_interface": {"4 Å": 0.16, "6 Å": 0.71, "9 Å": 1.07, "13 Å": 1.02, "16 Å": 0.33}}}, "run_times": ["search of the defect's forms with the learned potential PET-MAD (281 atoms): 403 s on 16 vCPUs (Intel Xeon).", "relaxation with r²SCAN, 2 runs (281 atoms): 135 to 1,371 s each on 16 vCPUs (AMD EPYC, Intel Xeon 6975P-C).", "single point with r²SCAN, 4 runs (281 atoms): 427 to 2,634 s each on 32 vCPUs (AMD EPYC, Intel Xeon).", "relaxation with r²SCAN, 6 runs (281 atoms): 1,096 to 2,348 s each on 32 vCPUs (AMD EPYC 9755).", "relaxations with a learned potential, and not DFT (281 atoms): 11 s on one shared H100.", "single point with HSE06, 2 runs (281 atoms): 190 to 192 s each on one H200.", "relaxation with HSE06 (281 atoms): 74 s on one H200.", "relaxation with HSE06 (281 atoms): 3,756 s on 60 vCPUs (Intel Xeon).", "run in the DFT code that needed a larger machine (281 atoms): 6,655 s on 60 vCPUs (Intel Xeon).", "single point with HSE06 (281 atoms): 264 s on one H100.", "relaxation with HSE06 (281 atoms): 91 s on one H100.", "single point with LAK, 2 runs (281 atoms): 858 to 3,151 s each on 32 vCPUs (AMD EPYC, AMD EPYC 9755)."]}